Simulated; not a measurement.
{"formula": "YBiWO6", "space_group": "P-31c", "property": "refractive index and optical absorption", "method": {"name": "r²SCAN by independent particles, moved to HSE06's gap, without excitons, local fields, phonons or spin–orbit coupling", "program": "dft", "known_error": "In our tests on 54 crystals with direct gaps over 1.2 eV, it missed the refractive index measured below the gap by 3% on average, while Abbe numbers were about a quarter too high, and absorption near the edge was often only half the measured."}, "notes": ["If p, d or f levels of Bi and W form a band edge, spin–orbit coupling mixes them, which can brighten a weak or forbidden transition, though not one that parity forbids, and can shrink the spread between polarisations.", "The onsets share the error of HSE06's gap. In our tests on 25 oxides of early transition metals to which it gave 2 to 4 eV, HSE06 missed the measured gap, mostly an edge of absorption, by 0.4 eV on average, and was usually too wide.", "The remaining notes are on the crystal's structure and ground state.", "The gap in r²SCAN is typically 20 to 30% too narrow, by our tests.", "With spin–orbit coupling a gap in r²SCAN is usually too narrow, so it needn't be nearer the real one than the gap without."], "caution": "Some of these results are doubtful; see the notes after them.", "structure": {"cell": {"a": 5.549, "c": 9.505}, "sites": [["Y", "2c", "1/3", "2/3", 0.25], ["Bi", "2b", 0, 0, 0], ["W", "2d", "2/3", "1/3", 0.25], ["O", "12i", 0.0432, 0.3802, 0.6372]], "relaxed_in": "r²SCAN", "starting_structure": "a calculated one from the Alexandria database"}, "values": {"refractive_index_at_long_wavelengths": 2.33, "electronic_permittivity": 5.41, "refractive_index_at_589_nm": 2.45, "refractive_index_at_589_nm_by_polarisation": {"across c": 2.46, "along c": 2.41}, "birefringence_at_long_wavelengths": 0.065, "birefringence_at_589_nm": 0.057, "abbe_number": 14, "onset_of_direct_absorption_at_1_per_μm_eV": 3.33, "onset_above_band_gap_eV": 0.73, "onset_of_direct_absorption_at_10_per_μm_eV": 3.78, "direct_absorption_at_589_nm_per_μm": 0, "efficiency_of_an_ideal_solar_cell_0.5_μm_thick_by_direct_absorption_percent": 1.5}, "ground_state": {"method": "r²SCAN", "program": "dft", "energy_above_hull_meV_per_atom": 118, "magnetic_order": "none"}, "notes_on_the_results": {"notes": ["Every transition is moved up by 0.73 eV, which makes the least direct gap 3.29 eV, as in HSE06. The band gap in HSE06 is 2.60 eV, and without phonons nothing is absorbed between the two.", "The transition across r²SCAN's least direct gap, at Γ, is weak: its Kane energy 2|p|²/m is 0.87 eV, as a mean over polarisations (1.2 across c and 0.23 along c). That is summed over the 3 transitions within about 0.03 eV of the lowest. The first transition at that point whose mean Kane energy is 1 eV or more lies 1.47 eV higher.", "Some polarisation reaches 1 per μm at 3.31 eV, and at 3.44 eV all of them do, a spread of 0.13 eV. By axis, it is first reached at 3.31 eV across c and 3.44 eV along c.", "Up to 10 eV, the mean ε₂, smoothed by 0.1 eV, has peaks of 7.0 at 5.3 eV and 5.6 at 7.1 eV.", "Sunlight (AM1.5G) offers 5.1 mA/cm² above the band gap of 2.60 eV, of which a film 500 nm thick on a mirror, with no reflection at its front, absorbs 0.7 by direct transitions. With only the radiative loss of a perfect absorber with that gap, a film's efficiency would be 1.5%. With so indirect a gap a real film also absorbs with a phonon's help, as silicon does, and could be far more efficient.", "Spin–orbit coupling, which is left out, narrows the least direct gap by 0.48 eV, and may move the onsets by as much. A solar cell's efficiency could be far from this one."]}, "run_times": {"this_property": ["HSE06 single point with band energies (18 atoms, 48 k-points, bands at 1 k-point): 21 s on 16 vCPUs (AMD EPYC).", "r²SCAN single point with independent-particle optics (18 atoms, 75 k-points, 151 bands, k·p interpolation between the k-points): 44 s on 4 vCPUs (AMD EPYC).", "r²SCAN single point with independent-particle optics (18 atoms, 75 k-points, 1 k-point for the optics, 49 empty bands): 15 s on 4 vCPUs (AMD EPYC).", "Together these used 9.5 vCPU-minutes."]}}